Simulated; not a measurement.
{"formula": "FeGe4P4", "space_group": "P1", "property": "electric field gradients and quadrupole couplings", "method": {"name": "r²SCAN", "program": "dft", "known_error": "In our tests on 74 crystals, 83 quadrupole couplings of various elements lay typically 10% from the measured ones, and within 25% four times in five, though small ones can be far off."}, "notes": ["The gradients are for atoms at rest. Vzz is the tensor's principal value of largest size. A coupling is the size of eQVzz/h, for the isotope's tabulated quadrupole moment Q (Stone, IAEA, INDC(NDS)-0833, 2021). A site's number counts its element's sites in the structure's order.", "The remaining notes are on the crystal's structure and ground state.", "r²SCAN puts the magnetic metals Cr, Fe and Co too low in energy beside many of their compounds, so one that has been made can seem unstable, most of all where that element is among its competing phases."], "structure": {"cell": {"a": 5.015, "b": 5.696, "c": 6.232, "alpha": 85.43, "beta": 68.57, "gamma": 70.45}, "sites": [["Fe", "1a", 0, 0, 0], ["Ge", "1a", 0.2385, 0.3273, 0.4275], ["Ge", "1a", 0.3456, 0.5839, 0.8851], ["Ge", "1a", 0.6757, 0.7654, 0.2153], ["Ge", "1a", 0.8419, 0.963, 0.6921], ["P", "1a", 0.1503, 1.0018, 0.3008], ["P", "1a", 0.3185, 0.2039, 0.7722], ["P", "1a", 0.6429, 0.3807, 0.1135], ["P", "1a", 0.761, 0.6288, 0.5624]], "relaxed_in": "r²SCAN", "starting_structure": "a calculated one from the Alexandria database"}, "values": {"sites": {"Fe": {"Vzz_1e21_V_per_m2": 1.67, "asymmetry": 0.24}, "Ge1": {"Vzz_1e21_V_per_m2": 4.43, "asymmetry": 0.16, "Vzz_axis": "at 77° to its shortest bond (to P)", "isotope": "73Ge", "quadrupole_coupling_size_MHz": 21.0, "highest_NQR_line_MHz": 3.49}, "Ge2": {"Vzz_1e21_V_per_m2": -12.8, "asymmetry": 0.53, "Vzz_axis": "towards a neighbouring Fe", "isotope": "73Ge", "quadrupole_coupling_size_MHz": 60.6, "highest_NQR_line_MHz": 9.86}, "Ge3": {"Vzz_1e21_V_per_m2": -11.1, "asymmetry": 0.33, "Vzz_axis": "towards a neighbouring Fe", "isotope": "73Ge", "quadrupole_coupling_size_MHz": 52.6, "highest_NQR_line_MHz": 8.7}, "Ge4": {"Vzz_1e21_V_per_m2": -11.9, "asymmetry": 0.18, "Vzz_axis": "towards a neighbouring Fe", "isotope": "73Ge", "quadrupole_coupling_size_MHz": 56.5, "highest_NQR_line_MHz": 9.39}, "P1": {"Vzz_1e21_V_per_m2": -3.46, "asymmetry": 0.42}, "P2": {"Vzz_1e21_V_per_m2": -3.93, "asymmetry": 0.66}, "P3": {"Vzz_1e21_V_per_m2": 4.74, "asymmetry": 0.78}, "P4": {"Vzz_1e21_V_per_m2": 2.76, "asymmetry": 0.59}}}, "ground_state": {"method": "r²SCAN", "program": "dft", "energy_above_hull_meV_per_atom": 72, "magnetic_order": "none"}, "notes_on_the_results": {"notes": ["By Löwdin's projections, Ge2's p orbital along the axis of Vzz holds 1.00 electrons, and the two across it 0.77 each on average; Ge3's p orbital along the axis of Vzz holds 1.00 electrons, and the two across it 0.77 each on average; Ge4's p orbital along the axis of Vzz holds 1.00 electrons, and the two across it 0.78 each on average. These counts move charge from anions to cations, so they compare only between sites with like neighbours, and to about 0.03 electron. In our tests such counts followed large changes of a gradient, but not always those of about 10%.", "The remaining notes are on the crystal's structure and ground state.", "At its size, the gap in r²SCAN is typically 20 to 40% too narrow, by our tests, and can be under half the real one."]}, "run_times": {"this_property": ["r²SCAN single point with electric field gradients (9 atoms, 280 k-points): 12 s on 16 vCPUs (AMD EPYC).", "r²SCAN single point (9 atoms, 280 k-points): 16 s on 16 vCPUs (AMD EPYC).", "Together these used 7.5 vCPU-minutes."]}}